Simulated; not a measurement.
{"step": "Rh(EtCp)(chd)* → Rh(cyclo[CH2CHCHCHCHCH])(EtCp)* + H*", "covered_by": "O*, 12 in the cell, or 7.6 a nm²", "abbreviations": {"EtCp": "ethylcyclopentadienyl, C7H9", "chd": "1,3-cyclohexadiene, C6H8"}, "face": "Rh(111)", "about": "Part of a network of reactions for the thermal atomic layer deposition of Rh on itself. The slab was cut from the crystal at rev-vdW-DF2's lattice (a = 3.811 Å), and is 6.6 Å thick, with its lowest 50% of atoms held. In rev-vdW-DF2's tests of this slab with Cl, CO and an adatom, a finer k-mesh than the energies' moved an energy of adsorption by up to 0.01 eV (0.6%), a wider cell (where the site was the same) by 0.04 eV (2.1%), and more held layers by 0.06 eV (3.0%), where the percentages are of those energies' mean size. The clean slab has no moment in rev-vdW-DF2, but r²SCAN+rVV10 has a magnetic state that is 3 meV an atom lower, which isn't used.", "method": "Plane-wave PAW DFT in our DFT code. rev-vdW-DF2 made the structures and vibrations, from starts that learned potentials proposed, and r²SCAN+rVV10, optB88-vdW and RPBE are single points on those structures. optB88-vdW is close kin to rev-vdW-DF2, so their agreement shows little. RPBE has no dispersion, so it binds large fragments too weakly, to the slab and to each other. A star marks what is adsorbed. Energies are electronic, with no zero-point energy unless they say so. PET-MAD ran with D3 dispersion. The slab is Rh100, with its lowest 50 atoms held, in a cell of 1.57 nm² by 27.5 Å, with a dipole correction. Its k-mesh is 2×2 shifted for structures and 3×3 for energies, which are extrapolated from a Gaussian smearing of 0.2 eV. Each energy had a search for lower electronic states. rev-vdW-DF2's also tested for a magnet, and the other methods have spin only where it found one. In a bond or a structure the slab's atoms are marked (s) and the layer's (l), and z is from the slab's highest atom under the layer alone. Atoms count as bonded within 1.22 times the sum of their covalent radii plus 0.1 Å, and hollows of different stacking aren't told apart. Wavenumbers are with the slab held still, so by the reduced mass the stretch of a bond to one of its atoms is too low, by up to about half where that atom is much the lighter. The layer is held still too, so the stretch of a heavy atom's bond to one of its light atoms can be several times too low. The layer's copies are spectators, and whatever the equation names is added to them. Every structure has that same count, which stay whole on the slab but are arranged anew, and its energy is taken against the layer alone, as its own search arranged it, which needn't be the lowest way. What is added can squeeze the spectators into the rest of a small cell, which can cost more than on a wide face at this coverage. Only a metal atom that is added, bare or in a complex, may bond to spectators, and not if one of its ligands is their like. Any other bond to one counts as another species, and so as another step. Whether such a layer would form, or last at a process's temperature, isn't tested here. Each reactant and product is at its lowest found, in a cell of its own with the whole layer. But Rh(EtCp)(chd)* was sought by landing the free molecule, so a lower form may lie behind a barrier. A path may pass through such a form, and the values still count from the given one.", "the_layer_alone_in_rev-vdW-DF2": {"copies_by_their_bonds": {"O to 3 Rh": 12}}, "search": "The learned potential PET-MAD began 18 scans and 40 guesses with the bonds half made, tried tops in 112 further arrangements of the spectators, and refined the lowest. DFT tried 3 of its lowest paths, and a lower one may exist. Moves between sites, of the spectators too, are taken to be faster than the step.", "known_errors": ["Against 15 barriers of small molecules on Ru, Rh, Ir and NiAl, derived from measurements (three are those of functionals that match molecular beams, one of them RPBE), the mean absolute error was 0.41 eV (46% of the mean size) in rev-vdW-DF2, 0.50 (55%) in r²SCAN+rVV10, 0.35 (39%) in optB88-vdW and 0.16 (18%) in RPBE. On average rev-vdW-DF2 put the 7 from the gas 0.56 eV (77%) too low, the 5 splittings on the surface 0.29 eV (31%) too low and the 3 recombinations 0.28 eV (22%) too high. In rev-vdW-DF2, 29 differences between them of over 0.2 eV (0.87 on average) were 58% off, and 86% had the right sign. So rev-vdW-DF2 missed our pass mark (0.2 eV and 25%, with differences under 50% off and 85% right in sign). RPBE met it. Trends between faces are barely tested. No measured case had a halogen, a precursor or a large ligand, or was on Mo or a silicide.", "In all 26 whole reactions that were checked against tabulated enthalpies (of metal halides, carbonyls and RuO₄), all four methods put the way from the gaseous precursor to the film too far uphill, by a mean 1.6 to 1.9 eV a molecule (47% to 57% of the mean size). Their spread doesn't show this error, and how it's shared among the steps is unknown.", "That check is of clean faces. Among spectators only two values were checked, water's binding among O on Ru and CO's barrier to burning among O on Rh (with 0.44 of a layer, against the measured 0.5), and the mean absolute error was 0.18 eV (20% of the mean size) in rev-vdW-DF2, 0.33 (37%) in r²SCAN+rVV10, 0.18 (21%) in optB88-vdW and 0.27 (30%) in RPBE. These are too few for a pass.", "A lower arrangement may exist. A fragment that is no step's reactant has seldom had such a start.", "Of 161 random states and tops on covered faces, a search twice as long from another seed found one lower by over 0.1 eV for 29 (18%), by 1.12 eV at most, and only a higher one for 25. It found one for 1 of the 2 that had none.", "In 14 random cases with no spin in the narrower cells, VASP's r²SCAN+rVV10 gave the saddles' heights over their two ends within 0.008 eV of this program's on average (1.0% of their mean size), and 0.04 eV at worst."], "outcome": "The top is a saddle that was converged on DFT's forces, with a negative curvature along its mode. DFT relaxations from its two sides gave the structures before and after it. Those could stop at 0.05 eV/Å, so either may be a shelf and no true minimum.", "top_above_the_reactants_eV": {"covered": {"r²SCAN+rVV10": 0.17, "optB88-vdW": 0.35, "RPBE": 0.53}, "clean": {"rev-vdW-DF2": 0.77, "r²SCAN+rVV10": 0.81, "optB88-vdW": 0.76, "RPBE": 0.61}}, "top_above_the_free_molecule_eV": {"covered": {"rev-vdW-DF2": -0.95, "r²SCAN+rVV10": -1.25, "optB88-vdW": -1.17, "RPBE": 0.51, "range": "1.76 eV, 181% of their mean size (0.30 eV without RPBE)", "signs": "differ, but only by RPBE's"}, "clean": {"rev-vdW-DF2": -0.73, "r²SCAN+rVV10": -1.1, "optB88-vdW": -0.75, "RPBE": 1.16}}, "rise_of_the_top_from_the_clean_face_eV": {"r²SCAN+rVV10": -0.15, "optB88-vdW": -0.42, "RPBE": -0.65, "signs": "agree"}, "rates": {"about": "By transition-state theory, at kT/h over the highest in free energy of the top and the two sides, with no tunnelling, diffusion or count of equivalent paths. Where two fragments meet, a constant is per site, and is to be multiplied by both coverages. The adsorbate's atoms vibrate harmonically on a rigid slab, with imaginary modes and those under 50 cm⁻¹ raised to that, which understates the entropy of what is loosely bound. They leave out the layer's own vibrations and the entropy of its arrangements. The products apart have no energy here, so no rise to them is counted.", "°C": [200, 300, 400], "forward": {"rev-vdW-DF2_zero_point_change_to_the_top_eV": -0.13, "rev-vdW-DF2_prefactor_over_the_top_at_300_°C_per_s": "1.4e+12", "log10_rate_constant_per_s": {"rev-vdW-DF2": [10.4, 10.8, 11.0], "r²SCAN+rVV10": [11.7, 11.8, 11.9], "optB88-vdW": [9.8, 10.3, 10.6], "RPBE": [7.8, 8.6, 9.2], "range": [3.9, 3.2, 2.7], "range_without_RPBE": [1.9, 1.5, 1.3]}}, "from_the_gas": {"about": "Of an ideal gas that is trapped at every collision, and then either leaves or takes this step, on 15 sites a nm². It assumes a free way to where the path begins, which may be a ready hole in the layer, so the real chance may be orders of magnitude lower.", "collisions_per_site_and_s_at_10_Pa": [4900.0, 4400.0, 4100.0], "log10_chance_per_collision_if_the_way_in_is_free": {"rev-vdW-DF2": [0.0, 0.0, 0.0], "r²SCAN+rVV10": [0.0, 0.0, 0.0], "optB88-vdW": [0.0, 0.0, 0.0], "RPBE": [-10.1, -9.2, -8.5], "range": [10.1, 9.2, 8.5], "range_without_RPBE": [0.0, 0.0, 0.0]}}}, "in_rev-vdW-DF2": {"apart": {"Rh(EtCp)(chd)*": "no bond to the slab"}, "along_the_path": {"before": {"eV_against_the_top_on_the_structures_mesh": -0.19, "parting_C27–H29_Å": 1.2, "bonded": "H to 1 Rh"}, "top": {"eV_against_the_top_on_the_structures_mesh": 0.0, "parting_C27–H29_Å": 1.6, "bonded": "H to 1 Rh"}, "after": {"eV_against_the_top_on_the_structures_mesh": -0.43, "parting_C27–H29_Å": 2.75, "bonded": "H to 3 Rh"}}, "at_the_top": {"bonds_to_the_slab_Å": {"H29–Rh(s)": [1.63]}, "own_bonds_Å": {"C2–C6": 1.53, "Rh1–C9": 2.23, "C6–C9": 1.5, "Rh1–C10": 2.24, "C9–C10": 1.43, "Rh1–C12": 2.21, "C10–C12": 1.43, "Rh1–C14": 2.19, "C12–C14": 1.44, "Rh1–C16": 2.2, "C9–C16": 1.45, "C14–C16": 1.43, "Rh1–C18": 2.17, "Rh1–C20": 2.16, "C18–C20": 1.43, "Rh1–C22": 2.21, "C20–C22": 1.42, "C22–C24": 1.51, "Rh1–C27": 2.44, "C24–C27": 1.52, "Rh1–C30": 2.15, "C18–C30": 1.43, "C27–C30": 1.43}, "bader_charge_e": 0.74, "bader_charges_e": {"Rh1": 0.52, "C2": 0.03, "C6": 0.06, "C9": -0.07, "C10": -0.08, "C12": -0.09, "C14": -0.09, "C16": -0.09, "C18": -0.06, "C20": -0.07, "C22": -0.07, "C24": 0.08, "C27": -0.06, "C30": -0.06}, "work_function_eV": {"the_layer_alone": 6.37, "with_it": 4.01}, "wavenumbers_cm-1": "470i 20 29 39 43 61 70 84 107 121 132 170 232 240 259 260 321 336 347 375 395 431 454 518 539 562 573 590 612 624 763 784 802 815 819 834 861 869 885 891 899 911 936 951 969 988 997 1014 1023 1028 1039 1044 1057 1074 1114 1123 1186 1190 1217 1249 1286 1296 1298 1340 1355 1364 1371 1392 1398 1414 1421 1427 1441 1450 1453 1460 1615 2892 2918 2943 2969 3001 3017 3025 3070 3079 3089 3091 3113 3127 3137 3150 3157", "to_the_nearest_spectators_Å": ["H8–O(l) 2.47", "H31–O(l) 2.50", "H8–O(l) 2.63"], "structure_Å": "Rh1 0.00 0.00 5.12; C2 2.04 -3.10 3.90; H3 2.36 -2.11 3.56; H4 2.29 -3.82 3.11; H5 2.64 -3.37 4.79; C6 0.54 -3.15 4.19; H7 0.25 -4.18 4.48; H8 -0.03 -2.94 3.27; C9 0.07 -2.22 5.27; C10 0.84 -1.68 6.35; H11 1.90 -1.83 6.51; C12 -0.02 -0.86 7.16; H13 0.27 -0.31 8.05; C14 -1.34 -0.92 6.59; H15 -2.23 -0.42 6.97; C16 -1.29 -1.76 5.44; H17 -2.11 -2.00 4.77; C18 1.47 1.11 3.97; H19 2.54 0.90 3.97; C20 0.88 1.97 4.95; H21 1.48 2.37 5.76; C22 -0.53 2.14 4.90; H23 -1.02 2.63 5.74; C24 -1.24 2.10 3.57; H25 -2.33 2.09 3.69; H26 -0.99 2.97 2.94; C27 -0.77 0.79 2.95; H28 -1.49 0.03 2.65; H29 -0.72 1.29 1.42; C30 0.60 0.40 3.10; H31 0.98 -0.44 2.51; Rh(s) -0.91 1.05 -0.18; O(l) -0.87 -1.91 1.19; O(l) 2.97 0.28 1.17; O(l) 0.54 -4.41 1.17"}}, "notes": ["Rh(EtCp)(chd)* is bound differently on the clean face (C to 1 Rh (×4)), so the two faces' values are of unlike states."], "doubts": ["The barrier to getting through the layer from the gas has no estimate here, and may be what limits this step.", "Some of these results are doubtful; see the notes after them."], "notes_on_the_results": {"doubts": ["Rh(EtCp)(chd)* has a moment, but r²SCAN+rVV10 would make the whole slab a magnet. So that method ran without spin, and its energy includes rev-vdW-DF2's change with spin, of -0.01 eV.", "Rh(EtCp)(chd)* has no bond to the surface, but a Bader charge of +0.59 e in rev-vdW-DF2. The energy of such a transfer of charge depends on the cell's area, and these functionals tend to overstate it."]}, "run_times": ["a search for a fragment's layers with the learned potential PET-MAD (133 atoms): 1,316 s on 16 vCPUs (AMD EPYC).", "anneals by molecular dynamics, and relaxations with a learned potential, and not DFT (112 atoms): 91 s on one shared H100.", "relaxations with a learned potential, and not DFT (112 atoms): 1 s on one shared H100.", "rev-vdW-DF2 relaxation of a slab in our DFT code, 5 runs (112 atoms): 83 to 151 s each on 16 vCPUs (AMD EPYC).", "rev-vdW-DF2 single point on a slab in our DFT code, with a search for lower electronic states, 4 runs (112 to 143 atoms): 72 to 4,365 s each on 16 vCPUs (AMD EPYC, Intel Xeon).", "a search for a fragment's poses with the learned potential PET-MAD (131 atoms): 1,600 s on 16 vCPUs (AMD EPYC).", "a search for a step's saddles with the learned potential PET-MAD, 2 runs (131 to 143 atoms): 2,739 to 3,767 s each on 16 vCPUs (AMD EPYC, Intel Xeon).", "a search for a fragment's poses among spectators with the learned potential PET-MAD (143 atoms): 718 s on 16 vCPUs (Intel Xeon).", "rev-vdW-DF2 search for a saddle and its ends in our DFT code, with the learned potential PET-MAD choosing the steps (143 atoms): 4,444 s on 16 vCPUs (Intel Xeon).", "r²SCAN+rVV10 single point on a slab in our DFT code, with a search for lower electronic states, 2 runs (112 to 143 atoms): 408 to 1,816 s each on 16 vCPUs (AMD EPYC, Intel Xeon).", "optB88-vdW single point on a slab in our DFT code, with a search for lower electronic states, 2 runs (112 to 143 atoms): 104 to 468 s each on 16 vCPUs (AMD EPYC, Intel Xeon).", "RPBE single point on a slab in our DFT code, with a search for lower electronic states, 2 runs (112 to 143 atoms): 100 to 133 s each on 16 vCPUs (AMD EPYC).", "rev-vdW-DF2 force constants of an adsorbate by finite differences in our DFT code, 6 runs (143 atoms): 1,220 to 4,239 s each on 16 vCPUs (AMD EPYC, Intel Xeon)."]}